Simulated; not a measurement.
{"formula": "Co3Sb4O6F6", "space_group": "R3", "property": "magnetic ground state among collinear orders", "method": {"name": "r²SCAN+U (U = 2.3 eV on Co)", "program": "dft", "known_error": "On oxides and halides with a U in our tests, it told rightly whether a magnet has a net moment or is an antiferromagnet in 158 of 184, missed measured ordered moments by 0.3 μB on average, and gave an order to 10 of 11 that really have none."}, "notes": ["The moments are spins alone, and a site's is that within a sphere whose radius is about 0.4 of its atom's shortest bond.", "The values with spin–orbit coupling rest on a further run, with no atom moved and the spins started along c. All the others leave it out.", "In our tests on oxides, the gap in r²SCAN with a U missed measured ones by 0.5 eV on average, and was about as often too wide as too narrow.", "With a U, an order of the d orbitals can distort a crystal far more than it really does."], "caution": "Some of these results are doubtful; see the notes after them.", "values": {"magnetic_order": "antiferromagnetic", "kind_of_order_is_decided_in_this_method": true, "net_moment_μB_per_formula_unit": 0.0, "site_moments_μB": {"Co": [2.63, -2.63]}, "with_spin_orbit": {"sizes_of_spin_moments_μB": {"Co": 2.62}}, "without_it_on_the_same_k_points": {"sizes_of_spin_moments_μB": {"Co": 2.63}}, "list_of_orders": [{"order": "the ground state's order (spins opposed in all of the Co–Co pairs at 4.04 Å and all at 4.14 Å)", "energy_meV_per_magnetic_atom": -31}, {"order": "spins opposed in all of the Co–Co pairs at 4.04 Å and 1/3 at 4.14 Å", "energy_meV_per_magnetic_atom": -23}, {"order": "spins opposed in 2/3 of the Co–Co pairs at 4.04 Å and 2/3 at 4.14 Å", "energy_meV_per_magnetic_atom": -22}, {"order": "spins opposed in 1/3 of the Co–Co pairs at 4.04 Å and all at 4.14 Å", "energy_meV_per_magnetic_atom": -21}, {"order": "parallel spins", "energy_meV_per_magnetic_atom": 0}]}, "structure": {"cell": {"a": 11.526, "c": 7.124}, "sites": [["Co", "9b", 0.0004, 0.5031, 0], ["Sb", "3a", 0, 0, 0.3226], ["Sb", "9b", 0.0954, 0.2143, 0.8966], ["O", "9b", 0.0667, 0.1656, 0.1687], ["O", "9b", 0.1666, 0.0928, 0.8365], ["F", "9b", 0.0161, 0.2551, 0.5331], ["F", "9b", 0.0935, 0.6853, 0.1307]], "relaxed_in": "r²SCAN+U (U = 2.3 eV on Co)", "starting_structure": "a measured one from the Crystallography Open Database"}, "ground_state": {"method": "r²SCAN+U", "program": "dft", "energy_above_hull_meV_per_atom": 0}, "notes_on_the_results": {"notes": ["By their coarse meshes of k-points, the list's energies can be several meV off.", "The crystal's relaxation began in space group I-43m with 19 atoms in the primitive cell, and didn't keep that symmetry.", "Spins are opposed in all of the Co–Co pairs at 4.04 Å and in all at 4.14 Å. The spins form alternating (001) layers, 2.4 Å apart. In the usual cubic axes of the undistorted crystal, they are (111) layers. The pairs that F bridges at over 140° are Co–F–Co at 4.04 Å (162°) and 4.14 Å (164°), all opposed.", "This is the lowest state found from ten collinear starts. The list's distances and energies, per Co, are from rougher runs with fewer k-points, on the structure relaxed from parallel spins. With the full k-points, and relaxed only where that promised a gain, this state lies 31 meV per Co below parallel spins. The list leaves out further states, from −12.3 up.", "The electrons with a U may settle in several states, and this is the lowest that a search found in this cell. The orbitals with a U have less symmetry than the starting structure, and the atoms were free to follow. A run that starts from free atoms' orbitals, with high parallel spins, ends instead in another insulating state. Before DFT's relaxation, which may have begun from a structure that a learned potential had relaxed, that lies 21 meV per atom above the lowest state that a search of the orbitals finds."]}}